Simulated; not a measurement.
{"formula": "LiTlCeBr6", "space_group": "P-31c", "property": "effective masses", "method": {"name": "r²SCAN+rVV10 without spin–orbit coupling or phonons, as the bare bands' conductivity masses, averaged over each edge's carriers at 300 K", "program": "The DFT code and BoltzTraP2 26.3.1"}, "notes": ["A carrier's mass is the harmonic mean over directions.", "The distance to the next band is the least at one k-point, among the states within 0.1 eV of the edge.", "A density-of-states mass gives the effective density of states at 300 K, and can lie under the conductivity mass where a band isn't parabolic.", "Spin–orbit coupling on its heavy atoms can change the masses markedly.", "Values are capped at 50 mₑ. A heavier mass is only rough, and the interpolation's noise can make it far too light.", "Coordinates of k are in the reciprocal axes of the conventional cell.", "The remaining notes are on the crystal's structure and ground state.", "r²SCAN leaves the 4f electron of trivalent Ce at the Fermi level, which can make an insulator a metal. A partly filled 4f shell has several states in r²SCAN, and a calculation can end in one that is up to 0.1 eV per atom above the lowest.", "Without spin–orbit coupling, the gap in r²SCAN+rVV10 of a halide of Tl or Pb is typically about 10% too narrow."], "caution": "Some of these results are doubtful; see the notes after them.", "structure": {"cell": {"a": 7.121, "c": 13.787}, "sites": [["Li", "2c", "1/3", "2/3", 0.25], ["Tl", "2b", 0, 0, 0], ["Ce", "2d", "2/3", "1/3", 0.25], ["Br", "12i", 0.0056, 0.3734, 0.134]], "relaxed_in": "r²SCAN+rVV10", "starting_structure": "a calculated one from the Alexandria database"}, "values": {"electron_mass_mₑ": "over 50", "electron_masses_by_direction_mₑ": {"in the ab plane": "over 50", "along c": "over 50"}, "electron_density_of_states_mass_mₑ": 37, "effective_density_of_conduction_states_at_300_K_per_cm3": 5.8e+21, "conduction_bottom_at": "Γ", "distance_to_the_next_conduction_band_eV": 0.0, "hole_mass_mₑ": 0.93, "hole_masses_by_direction_mₑ": {"in the ab plane": 1.1, "along c": 0.71}, "hole_density_of_states_mass_mₑ": 0.9, "effective_density_of_valence_states_at_300_K_per_cm3": 2.1e+19, "valence_top_at": "Γ", "distance_to_the_next_valence_band_eV": 0.42}, "ground_state": {"method": "r²SCAN+rVV10", "program": "dft", "energy_above_hull_meV_per_atom": 34, "magnetic_order": "none"}, "notes_on_the_results": {"notes": ["Electrons, whose edge lies at Γ: 9000 mₑ in the ab plane and 2100 along c, with a harmonic mean of 4300. Their density-of-states mass, with all bands and valleys, is 37.5 mₑ. At the edge's own wavevector, the next band lies 0.01 eV higher. Among the states within 0.1 eV of the edge, that vertical distance falls to zero.", "HSE06 puts the conduction bottom near k = (0.33, 0.33, 0.36), so the electrons' masses may differ from these.", "The gap of these bands, 0.71 eV, is well under HSE06's with spin–orbit coupling, 1.49, so their edges may be other states than the real ones, or have other shapes.", "The conduction band may be cerium's 4f, which r²SCAN misplaces.", "A check of the slopes at some points suggests that the interpolation makes the electrons about 13% too heavy.", "The remaining notes are on the crystal's structure and ground state.", "Its Ce comes out tetravalent, with no moment, which is doubtful in a compound without N, O, F or Cl: in our tests Ce was trivalent in all 30 such compounds that had a gap and a measured structure, though most of their formulas ask for that. So the real crystal, if it exists, may have moments on Ce, and then a narrower gap or none, whatever the method's usual error."], "on_the_method": {"known_error": "We have no test on bands as narrow as its electrons', whose masses depend strongly on the functional, and whose real carriers often hop as small polarons."}}, "run_times": {"this_property": ["r²SCAN+rVV10 single point with band energies, 6 runs (18 atoms, 48 k-points): from 12 s (bands at 17 k-points) to 24 s (bands at 320 k-points) on 16 vCPUs, summing to 1.9 min.", "r²SCAN+rVV10 single point with band energies (18 atoms, 48 k-points, bands at 1 k-point): 10 s on 4 vCPUs (AMD EPYC).", "BoltzTraP2, band interpolation and Boltzmann transport (18 atoms, 16 bands, 183 irreducible k-points): 14 s on 4 vCPUs (AMD EPYC).", "Together these used 33 vCPU-minutes."]}}